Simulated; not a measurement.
{"formula": "Co4InGe6", "space_group": "I-42m", "property": "relaxed structure and formation energy", "method": {"name": "r²SCAN", "program": "dft", "known_error": "On alloys and other crystals with few anions or none in our tests, it missed measured formation enthalpies by 0.05 eV per atom and volumes by 1.5% on average. Its competing phases and elements may have used any of our builds. Put on one zero, their energies agreed within 0.13 meV per atom in nine of ten, but about one magnetic run in fifty ended in another state."}, "notes": ["A learned potential took the relaxation's first steps, and DFT finished it. No distortion of lower symmetry was looked for, except any that an order of spins or orbitals brings, so the crystal may be unstable against one.", "The hull is built from a list of measured and predicted phases of these elements, in the same method. Most of those were relaxed by a learned potential and then loosely by DFT, which in a few left the potential's cell as it was.", "In our tests the cohesive energies of 22 transition metals missed by 0.4 eV per atom on average, and a compound carries its elements' errors in proportion.", "The states at the Fermi level are averaged over about 0.1 eV.", "A label such as Ge1 counts that element's sites, in the structure's order.", "Our list of phases has no other structure of this formula, so none was compared.", "r²SCAN puts the magnetic metals Cr, Fe and Co too low in energy beside many of their compounds, so one that has been made can seem unstable, most of all where that element is among its competing phases. In our tests, the formation energies of CoSb, Co₂P, Zr₂Co, HfCo₂, FeGe, FeSi and Cr₃Si lay about 0.1 to 0.2 eV per atom above measured ones, but those of Pt's alloys with Cr or Fe (CrPt₃, FePt, FePt₃ and Fe₃Pt) lay about as far below."], "values": {"formation_energy_eV_per_atom": -0.02, "energy_above_hull_meV_per_atom": 56, "cohesive_energy_eV_per_atom": 4.07, "band_gap_eV": 0.0, "states_at_fermi_level_per_eV_per_atom": 0.46, "unenhanced_sommerfeld_coefficient_mJ_per_K2_per_mol_of_atoms": 1.08, "density_g_per_cm3": 7.97, "volume_Å3_per_atom": 14.89, "magnetic_order": "none", "dimensions_of_bonding": 3, "is_polar": false, "nearest_neighbours_Å": {"Co–Ge": 2.32, "Co–In": 2.79}, "neighbours": {"Co": "6 Ge at 2.32 to 2.47 Å, 2 Co at 2.68 Å and 1 In at 2.79 Å", "In": "4 Co at 2.79 Å and 12 Ge (4 at 2.94, 4 at 3.06 and 4 at 3.44 Å)", "Ge1": "4 Co at 2.33 Å, 4 Ge at 2.91 Å and 2 In at 3.06 Å", "Ge2": "4 Co (1 at 2.32, 2 at 2.41 and 1 at 2.47 Å), 3 Ge (1 at 2.78 and 2 at 2.91 Å) and 2 In at 2.94 and 3.44 Å [4 more Ge at 3.36 Å]"}, "lowest_mixture_of_other_formulas": [{"formula": "CoGe", "space_group": "Pnma", "share_of_atoms": 0.727, "formation_energy_eV_per_atom": -0.104, "structure_is_by_analogy": true}, {"formula": "Ge", "share_of_atoms": 0.182}, {"formula": "In", "share_of_atoms": 0.091}], "energy_above_that_mixture_meV_per_atom": 56}, "structure": {"cell": {"a": 6.127, "c": 8.725}, "sites": [["Co", "8i", 0.1883, 0.1883, 0.4221], ["In", "2a", 0, 0, 0], ["Ge", "4c", 0, 0.5, 0], ["Ge", "8i", 0.1601, 0.1601, 0.7034]], "relaxed_in": "r²SCAN", "before_relaxation": {"source": "a calculated one, made by putting other elements into a structure from the Materials Project or the Crystallography Open Database and relaxing it with the learned potential PET-OMat", "space_group": "I-42m", "cell": {"a": 6.206, "c": 8.793}, "sites": [["Co", "8i", 0.188, 0.188, 0.4234], ["In", "2a", 0, 0, 0], ["Ge", "4c", 0, 0.5, 0], ["Ge", "8i", 0.1609, 0.1609, 0.7044]]}}, "notes_on_the_results": {"notes": ["The formation energy is relative to ferromagnetic fcc Co (lower in r²SCAN than its usual form), tetragonal In and diamond Ge.", "The relaxed crystal is itself among the listed phases, one from Alexandria.", "No lower state came from starting with parallel or opposed spins. The first, coarse run had moments, which died in the relaxation."]}, "run_times": {"relaxation_and_ground_state": ["The learned potential PET-OMat, first guess at the structure, which DFT may not use (11 atoms): 9 s on 4 vCPUs (AMD EPYC).", "r²SCAN single point, 7 runs (11 atoms): from 15 s (200 k-points, light settings) to 36 s (200 k-points, spin-polarised, light settings) on 4 vCPUs (AMD EPYC), summing to 2.8 min.", "r²SCAN single point, 4 runs (spin-polarised, light settings): from 13 s to 18 s (both of those: 22 atoms, 100 k-points) on 16 vCPUs (AMD EPYC), summing to 65 s.", "r²SCAN relaxation, 2 runs (11 atoms, 6×6×6 k-mesh, spin-polarised, 6 steps): 22 to 25 s each on 16 vCPUs (AMD EPYC).", "r²SCAN single point with band energies (11 atoms, 7×7×7 k-mesh, bands at 145 k-points): 18 s on 16 vCPUs (AMD EPYC).", "Together these used 46 vCPU-minutes."]}}